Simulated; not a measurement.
{"formula": "Y0.476Mg0.524NiSb", "space_group": "F-43m", "property": "random alloy", "of": {"alloy": "Y1-xMgxNiSb", "x": 0.524}, "method": {"name": "r²SCAN on a special quasirandom cell of 63 atoms, at 0 K and without the entropy of mixing", "program": "The DFT code, and icet 4.0 for the arrangement", "known_error": "We have no test on such alloys, and in our tests on eight alloys of two metals, the mixing energy missed the measured or fitted one by 17 meV per atom on average, and by 48 in Cu–Au."}, "notes": ["Y and Mg differ by an odd number of valence electrons. The cell has no spin and no defect to compensate that, where a real alloy may trap or compensate its carriers.", "Neither end member was found to have moments, and the cell was calculated without spin.", "The distances are means over each shared site's 4 nearest atoms."], "structure": {"cell": {"a": 6.204}, "sites": [[{"Y": 0.476, "Mg": 0.524}, "4a", 0, 0, 0], ["Ni", "4c", 0.25, 0.25, 0.25], ["Sb", "4b", 0.5, 0.5, 0.5]], "relaxed_in": "r²SCAN", "starting_structure": "one between the relaxed YNiSb and MgNiSb, both begun in the structure of YNiSb, which is a measured one from the Crystallography Open Database"}, "values": {"mixing_energy_meV_per_atom": 45.5, "interaction_parameter_eV_per_shared_site": 0.547, "formation_energy_eV_per_atom": -0.656, "density_g_per_cm3": 6.55, "volume_Å3_per_atom": 19.9, "volume_above_vegards_law_percent": 1.4, "mean_nearest_neighbour_distances_Å": {"Y–Ni": 2.72, "Mg–Ni": 2.66}}, "ground_state": {"method": "r²SCAN", "program": "dft", "energy_above_hull_meV_per_atom": 45}, "notes_on_the_results": {"notes": ["The cell has no gap in r²SCAN, so HSE06 wasn't run.", "The mixing energy takes the end members on the cell's own k-points, and would be 45.6 meV per atom with them on their usual meshes. In our tests on small cells of metals, the k-points left errors of up to 4 meV per atom in the mixing energy.", "The structure is the supercell's average, in YNiSb's symmetry, and the atoms lie up to 0.14 Å from its sites. A learned potential took the relaxation's first steps, and DFT finished it.", "The formation energy is relative to hcp Mg, hcp Y (ferromagnetic in r²SCAN, unlike the real metal; the moments lower that metal by about 40 meV per Y atom), ferromagnetic fcc Ni and rhombohedral Sb."]}, "run_times": {"this_property": ["r²SCAN single point, 4 runs (3 atoms): from 4 s (6×6×6 k-mesh) to 7 s (5×5×5 k-mesh, spin-polarised) on 4 vCPUs (AMD EPYC), summing to 22 s.", "r²SCAN relaxation (3 atoms, 7×7×7 k-mesh, 4 steps): 6 s on 4 vCPUs (AMD EPYC).", "r²SCAN single point with band energies, 3 runs (3 atoms, 7×7×7 k-mesh): from 5 s (bands at 11 k-points) to 7 s (bands at 73 k-points) on 4 vCPUs (AMD EPYC), summing to 17 s.", "r²SCAN+SOC single point with band energies (3 atoms, 6×6×6 k-mesh, bands at 10 k-points): 8 s on 4 vCPUs (AMD EPYC).", "The learned potential PET-OMat, first guess at the structure, which DFT may not use (3 atoms): 10 s on 4 vCPUs (AMD EPYC).", "r²SCAN single point, 7 runs (3 atoms): from 5 s (6×6×6 k-mesh, spin-polarised) to 47 s (1,680 k-points) on 4 vCPUs (AMD EPYC), summing to 1.9 min.", "r²SCAN single point (63 atoms, 80 k-points): 4.1 min on 16 vCPUs (AMD EPYC).", "r²SCAN relaxation, 4 runs (3 atoms): from 6 s (7×7×7 k-mesh, 5 steps) to 14 s (16×16×16 k-mesh, 4 steps) on 4 vCPUs (AMD EPYC), summing to 35 s.", "r²SCAN relaxation (63 atoms, 48 k-points, 4 steps): 3.9 min on 16 vCPUs (AMD EPYC).", "r²SCAN single point with band energies (3 atoms, 9×9×9 k-mesh, bands at 145 k-points): 8 s on 4 vCPUs (AMD EPYC).", "The learned potential PET-MAD, relaxations of the shaken end members, with the choice of their supercell (63 atoms): 25 s on 4 vCPUs (AMD EPYC).", "icet and the learned potential PET-MAD, search for a special quasirandom structure, and its relaxation to start DFT from (63 atoms): 42 s on 4 vCPUs (AMD EPYC).", "Together these used 2.4 vCPU-hours.", "Of these, the runs added for a random alloy's supercell (methods run: r²SCAN, a learned potential) used 2.4 vCPU-hours.", "A calculation may also rest on runs that weren't added for it.", "Its runs, timed or not, include those on its pure end members."]}}